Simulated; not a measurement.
{"formula": "MgPd4Pt4", "space_group": "I4/mmm", "property": "optical response and colour of a metal", "method": {"name": "r²SCAN", "program": "dft", "known_error": "In our tests on 21 metals, its reflectance near 633 nm missed the measured one by 4 percentage points in the median, but by 19 to 28 in copper, TiN and AuAl₂, and in an earlier test by 38 in VN."}, "notes": ["The spectrum is that of independent particles, without local fields or spin–orbit coupling. The free electrons' damping isn't calculated, but taken as 0.1 eV. The transitions between bands are smeared by 0.1 eV, and their lifetimes, which would smooth peaks and dips, are left out.", "A reflectance is a flat surface's at normal incidence, and the colour is that of its mirror reflection in daylight. They and ε are means over polarisations. The film is free-standing and has that mean ε, and the sunlight is AM1.5G. The sphere is far smaller than the wavelength, and a value for a range is a mean over photon energy.", "The lowest plasmon is taken as the first energy at which ε₁ rises through zero with an ε₂ under 2, or under 5 if that zero is sharp. The strongest peak of energy loss can lie far higher. Over 8 eV ε₁ often grazes zero, so the plasmon can be many eV wide, and another zero could have counted. Its energy hasn't been tested against measurement."], "structure": {"cell": {"a": 8.411, "c": 3.838}, "sites": [["Mg", "2a", 0, 0, 0], ["Pd", "8h", 0.3345, 0.3345, 0], ["Pt", "8i", 0.3324, 0, 0]], "relaxed_in": "r²SCAN", "starting_structure": "a calculated one from the Alexandria database"}, "values": {"unscreened_plasma_energy_of_free_electrons_eV": 5.64, "least_unscreened_plasma_energy_over_polarisations_eV": 5.41, "polarisation_of_plasmon_and_onset": "along c", "lowest_plasmon_eV": 22.61, "interband_onset_eV": null, "reflectance_percent": {"450 nm": 65, "550 nm": 70, "633 nm": 75, "650 nm": 76}, "permittivity_at_633_nm": {"ε1": -19, "ε2": 18}, "interband_ε2": {"0.5 eV": 134, "0.75 eV": 82, "1 eV": 59, "1.25 eV": 39, "1.5 eV": 28, "2 eV": 16, "3 eV": 11, "5 eV": 4.6}, "plasmonic_quality_−ε1/ε2_at_633_nm": 1.1, "colour_CIELAB": {"L*": 87, "a*": 2, "b*": 5, "C*": 5}, "sunlight_absorbed_by_an_opaque_piece_percent": 24, "daylight_through_a_10_nm_film_percent": 24, "width_of_hyperbolic_range_eV": 0.0, "absorption_of_a_small_sphere_in_water_um2_per_um3": {"400 to 700 nm": 15, "700 to 1350 nm": 2.4}, "mean_interband_ε2_from_800_to_2500_nm": 62}, "ground_state": {"method": "r²SCAN", "program": "dft", "energy_above_hull_meV_per_atom": 25, "magnetic_order": "none"}, "notes_on_the_results": {"notes": ["The free electrons' plasma energy is 5.64 eV (5.4 across c and 6.1 along c). The plasmon is given for light polarised along c, where the crystal conducts best. That polarisation's ε₁ first rises through zero at 8.00 eV, but with an ε₂ of 2.6 that is too damped to count as a plasmon. With such a loss a zero counts only if its width is under a fifth of its energy, and this one's width is 4.72 eV. The lowest zero that is sharp, or has little loss, is the plasmon at 22.61 eV.", "For light polarised along c, the ε₂ of the transitions between bands is already over 1 at 0.3 eV, the lowest energy that is looked at, so no onset is given. A clear window, in which it stays under 1 just above the plasmon, is looked for only where the plasmon lies under 5 eV.", "At 633 nm, depending on the polarisation, it reflects 72% across c and 81% along c, a contrast of 9 points.", "The absorption of a small sphere of it in water has no strong, clear peak between 0.5 and 5 eV, but rises to 106 μm² per μm³ by 5 eV. The sphere's plasmon needs ε₁ near −3.5 and a small ε₂.", "From 7.70 eV to 8 eV, the highest that is looked at, ε₁ is negative for one polarisation and positive for another. But to count as hyperbolic it has to be larger in size than ε₂ in both, and no such range is 0.05 eV wide. Within that stretch it comes nearest at 7.86 eV, where ε is 0.15 + 2.7i across c and −0.15 + 2.7i along c."]}, "run_times": {"this_property": ["r²SCAN single point with independent-particle optics (9 atoms, 648 k-points, 163 bands, k·p interpolation between the k-points): 2.2 min on 4 vCPUs (AMD EPYC)."]}}